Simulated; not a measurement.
{"formula": "HfN", "space_group": "Fm-3m", "property": "sound speeds, the Debye temperature, and rough estimates of the thermal conductivity", "method": {"name": "Christoffel's equation for sound, starting from the crystal as relaxed in LAK", "program": "VASP 6.6.1", "run_in": "LAK", "by_quantity": ["Debye temperature, longitudinal speed of sound, transverse speed of sound: LAK, from the elastic constants"], "in_general": "The elastic constants, from strained cells in the ground state's own method, give the speeds and the Debye temperature. Cahill's model gives the conductivity of a glass, and Slack's formula a rough one for the crystal, with no scattering calculated and the anharmonicity guessed from Poisson's ratio. In our test on 51 measured crystals, with r²SCAN's elastic constants, Slack's was typically off by a factor of 2.6, either way. The ground state's own program gives the stresses. Our own scripts fit the elastic constants to them, and apply the published formulas."}, "structure": {"cell": {"a": 4.558}, "sites": [["Hf", "4a", 0, 0, 0], ["N", "4b", 0.5, 0.5, 0.5]], "relaxed_in": "LAK", "starting_structure": "a measured one from the Crystallography Open Database"}, "values": {"longitudinal_sound_speed_of_a_polycrystal_in_km/s": 6.04, "shear_sound_speed_of_a_polycrystal_in_km/s": 3.44, "Debye_mean_of_the_sound_speeds_in_km/s": 3.78, "highest_sound_speed_in_any_direction_in_km/s": 6.67, "lowest_sound_speed_in_any_direction_in_km/s": 2.99, "acoustic_impedance_of_a_polycrystal_in_MRayl": 81.6, "Debye_temperature_from_the_elastic_constants_in_K": 494, "least_lattice_thermal_conductivity_at_300_K_by_Cahill's_model_in_W/(m_K)": 1.17, "lattice_thermal_conductivity_at_300_K_by_Slack's_formula_in_W/(m_K)": null}, "notes_on_the_results": {"notes": ["Sound, from the elastic constants by VASP's LAK: in a polycrystal 6.04 km/s lengthwise and 3.44 in shear, from a bulk modulus of 279 GPa, a shear modulus of 160 GPa and a density of 13.50 g/cm³. Its acoustic impedance is 81.6 MRayl.", "The three waves' speeds in km/s are 6.67, 2.99 and 2.99 along a. Over all directions they range from 2.99 to 6.67.", "Debye temperature: 494 K, from a mean speed of 3.78 km/s, which is over the single crystal's directions and weights the slowest waves most.", "Cahill's model gives 1.17 W/(m K) at 300 K for the conductivity that its lattice would have as a glass, which is roughly the least that it could have.", "In LAK it is a metal, whose electrons carry and scatter heat, so Slack's estimate is left out."]}, "run_times": {"this_calculation": ["The learned potential PET-OMat, finite-difference Hessian to precondition DFT's relaxation, 2 runs (2 atoms): 1 s each on 4 vCPUs (AMD EPYC).", "VASP, LAK relaxation in a fixed cell for the elastic constants, 2 runs (2 atoms, 25×25×25 k-mesh, 1 step): 2.2 to 2.6 min each on 16 vCPUs (AMD EPYC).", "Together these used 76 vCPU-minutes."]}}